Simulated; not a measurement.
{"formula": "CaAg2SnF8", "space_group": "P2/m", "property": "dielectric response", "method": {"name": "r²SCAN perturbation theory, at 0 K", "program": "dft"}, "notes": ["The indices and the reflectance, at normal incidence, hold well below the gap and above the vibrations, and the polarisability is by Clausius and Mossotti's relation. A single permittivity is a mean over directions, and the single index and the reflectance follow from the mean electronic permittivity. The principal indices are listed lowest first, and the birefringence is their spread.", "Tensors have x along a and y in the plane of a and b, and a Born tensor is that of the atom at its site's listed position, with a row for each direction of the field. An element's sites are numbered in the structure's order.", "The listed frequencies are harmonic, at Γ and transverse, with each degenerate set given once, and a negative one is imaginary. Stability away from Γ wasn't calculated.", "The values leave out spin–orbit coupling.", "The remaining notes are on the crystal's structure and ground state.", "r²SCAN puts Cu's and Ag's filled d levels too high, so such a compound's gap is typically 1 to 2 eV too narrow, and can close."], "caution": "Some of these results are doubtful; see the notes after them.", "values": {"static_permittivity": null, "electronic_permittivity": 2.52, "ionic_permittivity": null, "refractive_index": 1.59, "principal_refractive_indices": [1.569, 1.595, 1.601], "birefringence": 0.032, "reflectance_below_the_gap": 0.052, "electronic_polarisability_Å3_per_formula_unit": 13.9, "static_permittivity_tensor": null, "electronic_permittivity_tensor": [[2.47, 0, 0.03], [0, 2.54, 0], [0.03, 0, 2.56]], "born_charges_e": [{"site": "Ag", "mean": 1.34, "tensor": [[1.05, 0, -0.05], [0, 1.42, 0], [-0.08, 0, 1.56]]}, {"site": "Ca", "mean": 2.45, "tensor": [[2.54, 0, 0.18], [0, 2.58, 0], [0.24, 0, 2.22]]}, {"site": "Sn", "mean": 3.87, "tensor": [[3.94, 0, 0.05], [0, 3.85, 0], [0.22, 0, 3.82]]}, {"site": "F1", "mean": -1.21, "tensor": [[-1.12, 0, -0.12], [0, -1.26, 0], [-0.11, 0, -1.26]]}, {"site": "F2", "mean": -1.08, "tensor": [[-1.23, 0, -0.29], [0, -0.87, 0], [-0.24, 0, -1.15]]}, {"site": "F3", "mean": -1.1, "tensor": [[-0.97, -0.09, 0.17], [-0.04, -1.25, 0.18], [0.1, 0.27, -1.09]]}], "infrared_active_frequencies_cm-1": [-61, 19, 66, 95, 97, 123, 178, 192, 207, 223, 253, 277, 297, 318, 319, 468, 533, 550], "permittivity_that_each_adds": null, "other_optical_frequencies_cm-1": [45, 81, 102, 119, 128, 194, 206, 226, 253, 306, 322, 363, 428, 455, 544], "highest_polar_longitudinal_frequency_cm-1": 591}, "structure": {"cell": {"a": 4.16, "b": 7.267, "c": 5.762, "beta": 96.02}, "sites": [["Ag", "2i", 0, 0.2436, 0], ["Ca", "1g", 0.5, 0, 0.5], ["Sn", "1h", 0.5, 0.5, 0.5], ["F", "2m", 0.0295, 0, 0.2724], ["F", "2n", 0.0888, 0.5, 0.2952], ["F", "4o", 0.4119, 0.2863, 0.7035]], "relaxed_in": "r²SCAN", "starting_structure": "a calculated one from the Alexandria database"}, "ground_state": {"method": "r²SCAN", "program": "dft", "energy_above_hull_meV_per_atom": 77, "magnetic_order": "none"}, "notes_on_the_results": {"notes": ["The static permittivity is too unsure to count as a result. A vibration at Γ is imaginary, at 61i cm⁻¹, so in r²SCAN the crystal would distort, unless zero-point motion or heat holds it. The ions' response holds only at a minimum. Moving the atoms along the vibration at 61i cm⁻¹ would lower the space group to Pm. From the electrons and the real vibrations alone, the static permittivity would be 6.50 along b, and from 6.91 to 75.5 in the plane of a and c, with a mean of 29.6. That leaves out a polar vibration that came out imaginary or at zero, so a real crystal's value may be far higher for a field along that vibration's dipole.", "The lowest optical vibration's kinetic energy is 49% Ca and 44% F, and the highest one's 81% F and 19% Sn.", "By site, the lowest vibration's kinetic energy is 49% Ca and 34% F1.", "The structure's symmetry forbids piezoelectricity.", "The remaining notes are on the crystal's structure and ground state.", "The crystal's relaxation moved far from the starting structure."], "on_the_method": {"known_error": "In our tests against measurements, in r²SCAN, electronic permittivities under 5, in transition metals' compounds, were typically 10% off (4 crystals)."}}, "run_times": {"this_property": ["r²SCAN DFPT Γ-point phonons, permittivity and Born charges with their ground state (12 atoms, 90 k-points, further k-points of its own for the field's response): 34 s on 16 vCPUs (AMD EPYC)."]}}